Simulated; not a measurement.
{"formula": "Mg2MnVO6", "space_group": "P1", "property": "effective masses", "method": {"name": "r²SCAN+U without spin–orbit coupling or phonons, as the bare bands' conductivity masses, averaged over each edge's carriers at 300 K", "program": "The DFT code and BoltzTraP2 26.3.1"}, "notes": ["A carrier's mass is the harmonic mean over directions.", "The distance to the next band is the least at one k-point, among the states within 0.1 eV of the edge.", "A density-of-states mass is that of one band with both spins which would hold as many carriers.", "The moments are held in their order, which a real crystal may have lost at 300 K. Another order, even of nearly the same energy, can halve or double a heavy mass.", "These masses can depend strongly on the U, and with the same U two codes differed by a quarter in one of our tests. Real carriers in such a crystal may hop as small polarons, which are left out.", "Coordinates of k are in the reciprocal axes of the conventional cell.", "The remaining notes are on the crystal's structure and ground state.", "In our tests on oxides, the gap in r²SCAN with a U missed measured ones by 0.5 eV on average, and was about as often too wide as too narrow.", "r²SCAN+U can choose the wrong magnetic order, or give one to a crystal that really has none."], "caution": "Some of these results are doubtful; see the notes after them.", "structure": {"cell": {"a": 4.976, "b": 5.048, "c": 5.34, "alpha": 61.93, "beta": 89.47, "gamma": 61.19}, "sites": [["Mg", "1a", 0, 0, 0], ["Mg", "1a", 0.4945, 0.0168, 0.481], ["Mn", "1a", 0.7825, 0.4374, 0.3543], ["V", "1a", 0.2833, 0.4253, 0.8536], ["O", "1a", 0.0752, 0.5157, 0.1649], ["O", "1a", 0.2091, 0.8578, 0.6983], ["O", "1a", 0.3985, 0.9539, 0.1469], ["O", "1a", 0.5623, 0.2689, 0.6623], ["O", "1a", 0.6871, 0.2479, 0.1703], ["O", "1a", 0.9304, 0.5189, 0.6602]], "relaxed_in": "r²SCAN+U (U = 1.7 eV on Mn and 1 eV on V)", "starting_structure": "a calculated one from the Alexandria database"}, "values": {"electron_mass_mₑ": 3.2, "electron_masses_by_direction_mₑ": {"at 2° from c": 1.5, "at 15° from [110]": 4.9, "at 23° from the normal to the ac plane": 14}, "electron_density_of_states_mass_mₑ": 5.7, "effective_density_of_conduction_states_at_300_K_per_cm3": 3.4e+20, "conduction_bottom_at": "near k = (−0.24, 0.36, 0.07)", "distance_to_the_next_conduction_band_of_its_spin_eV": 0.5, "distance_to_the_conduction_bottom_of_the_other_spin_eV": 0.62, "hole_mass_mₑ": 2.0, "hole_masses_by_direction_mₑ": {"at 23° from [1−10]": 1.3, "at 22° from [10−1]": 2.2, "at 10° from [111]": 4.2}, "hole_density_of_states_mass_mₑ": 1.4, "effective_density_of_valence_states_at_300_K_per_cm3": 4e+19, "valence_top_at": "zone-boundary point k = (0, 0, 0.5)", "distance_to_the_next_valence_band_of_its_spin_eV": 1.22, "distance_to_the_valence_top_of_the_other_spin_eV": 1.5}, "ground_state": {"method": "r²SCAN+U", "program": "dft", "energy_above_hull_meV_per_atom": 96, "magnetic_order": "ferromagnetic"}, "notes_on_the_results": {"notes": ["The gap of these bands, 0.66 eV, is well under HSE06's, 1.77, but HSE06 can overstate the gaps of such compounds, so either may be the nearer."], "on_the_method": {"known_error": "We have no test on magnets or on bands as narrow as its electrons', whose masses depend strongly on the functional and the U, and whose real carriers often hop as small polarons."}}, "run_times": {"this_property": ["r²SCAN+U single point with band energies, 6 runs (10 atoms, 448 k-points, spin-polarised): from 19 s (bands at 1 k-point) to 33 s (bands at 296 k-points) on 16 vCPUs (AMD EPYC), summing to 2.9 min.", "BoltzTraP2, band interpolation and Boltzmann transport (10 atoms, 2 bands, 812 irreducible k-points): 25 s on 4 vCPUs (AMD EPYC).", "Together these used 48 vCPU-minutes."]}}